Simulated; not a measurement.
{"formula": "YCu4P3", "space_group": "P4/mmm", "property": "plasma frequency and Fermi velocity", "method": {"name": "r²SCAN", "program": "The DFT code and BoltzTraP2 26.3.1", "known_error": "In our tests on 28 metals, its plasma frequencies missed the measured ones by 13% in the median and were mostly too high, most of all in the magnets Fe and FeSn, at 1.7 and 2.6 times the measured."}, "notes": ["BoltzTraP2 interpolated the bands from 1092 irreducible k-points. The sums over the Fermi surface are at 300 K, without spin–orbit coupling. The plasma frequency is Drude's, unscreened. All electrons are taken to have one mean free path λ, which isn't calculated. Correlations that make electrons heavier are left out."], "values": {"plasma_frequency_eV": 3.21, "rms_fermi_velocity_1e5_m_per_s": 6.17, "resistivity_times_mean_free_path_1e-16_ohm_m2": 30.8, "lowest_plasma_frequency_eV": 2.96, "highest_plasma_frequency_eV": 3.33, "resistivity_times_mean_free_path_along_best_axis_1e-16_ohm_m2": 29.7, "resistivity_times_mean_free_path_along_worst_axis_1e-16_ohm_m2": 33.4}, "structure": {"cell": {"a": 3.959, "c": 7.423}, "sites": [["Y", "1a", 0, 0, 0], ["Cu", "4i", 0, 0.5, 0.3207], ["P", "1b", 0, 0, 0.5], ["P", "2h", 0.5, 0.5, 0.1502]], "relaxed_in": "r²SCAN", "starting_structure": "a calculated one from the Alexandria database"}, "ground_state": {"method": "r²SCAN", "program": "dft", "energy_above_hull_meV_per_atom": 64, "magnetic_order": "none"}, "notes_on_the_results": {"notes": ["The plasma frequency is 3.33 eV in the ab plane and 2.96 along c, with a root mean square of 3.21. On their own k-mesh, these sums have 0.15 states per eV and atom at the Fermi level.", "The resistivity times λ is 29.7 × 10⁻¹⁶ Ω m² in the ab plane and 33.4 along c, with a harmonic mean of 30.8."]}, "run_times": {"this_property": ["r²SCAN single point with band energies, 2 runs (8 atoms, 384 k-points): 9 s (bands at 75 k-points) and 28 s (bands at 175 k-points) on 4 vCPUs.", "r²SCAN single point with band energies, 5 runs (8 atoms, 384 k-points): from 7 s (bands at 440 k-points) to 13 s (bands at 1,092 k-points) on 16 vCPUs, summing to 47 s.", "BoltzTraP2, band interpolation and Boltzmann transport, 4 runs (8 atoms): from 5 s (3 bands, 440 irreducible k-points) to 11 s (4 bands, 1,092 irreducible k-points) on 4 vCPUs (AMD EPYC), summing to 29 s.", "Together these used 17 vCPU-minutes."]}}